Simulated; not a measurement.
{"formula": "Pb5SnBr12", "space_group": "C2/m", "property": "orbital make-up of the electronic states", "method": {"name": "r²SCAN+rVV10, with Löwdin's projections of the states", "program": "our DFT code", "known_error": "In our tests on 61 crystals, our DFT code and VASP agreed within 0.05 eV on a centre and 1 point on a share nine times in ten, but another choice of orbitals often changes a share by 10 to 60% of itself, and typically moves a centre by 0.1 eV, or by 0.3 for an early metal's d and 0.7 for a metal's p."}, "notes": ["Our DFT code projects the states on free atoms' orbitals, made orthogonal by Löwdin's method, and our own script averages over energy, so counts and shares are approximate.", "A shell's centre is the mean energy of the middle 80% of its filled states, over all its element's atoms, and its marks are the means around their 10% and 90% points. Its count includes its share of the bonds, so a formally empty shell has one too.", "Energies are from the valence-band top, and states are counted down to −17 eV. A shell may have gaps between its marks, so its centre is a mean and needn't be a level. Weight in a distant band can pull a mark far out, and the centre too.", "The shares of the highest filled and the lowest empty state are means over any states that are degenerate with them. Those within 0.3 eV can differ, since a flatter band nearby can outweigh that state.", "The rest of the states lies in shells that aren't named, such as most elements' outer s, or in no orbital, as between the atoms.", "These states are calculated without spin–orbit coupling, which would split Br 4p, Pb 6p and Sn 5p.", "The remaining notes are on the crystal's structure and ground state.", "Without spin–orbit coupling, the gap in r²SCAN+rVV10 of a halide of Tl or Pb is typically about 10% too narrow.", "With spin–orbit coupling a gap in r²SCAN+rVV10 is usually too narrow, so it needn't be nearer the real one than the gap without."], "values": {"filled_shells": {"Pb 6s": {"electrons_per_atom": 2.0, "centre_eV": -6.84, "lower_mark_eV": -8.0, "upper_mark_eV": -0.9}, "Pb 6p": {"electrons_per_atom": 1.4, "centre_eV": null, "lower_mark_eV": null, "upper_mark_eV": -2.2}, "Sn 5s": {"electrons_per_atom": 2.0, "centre_eV": -4.76, "lower_mark_eV": -6.7, "upper_mark_eV": -0.1}, "Sn 5p": {"electrons_per_atom": 1.4, "centre_eV": null, "lower_mark_eV": null, "upper_mark_eV": -2.2}, "Br 4p": {"electrons_per_atom": 5.4, "centre_eV": -2.12, "lower_mark_eV": -3.7, "upper_mark_eV": -0.9}}, "shares_within_0.3_eV_of_the_valence_band_top_percent": {"Br 4p": 71, "Sn 5s": 27, "Pb 6s": 1, "Pb 6p": 1, "the rest": 1}, "shares_within_0.3_eV_of_the_conduction_band_bottom_percent": {"Pb 6p": 68, "Sn 5p": 14, "Br 4p": 4, "the rest": 13}, "shares_of_the_highest_filled_state_percent": {"Br 4p": 72, "Sn 5s": 25, "Pb 6s": 1, "the rest": 1}, "shares_of_the_lowest_empty_state_percent": {"Pb 6p": 70, "Sn 5p": 15, "the rest": 15}}, "structure": {"cell": {"a": 7.614, "b": 13.187, "c": 12.764, "beta": 101.47}, "sites": [["Pb", "2a", 0, 0, 0], ["Pb", "4g", 0, 0.3332, 0], ["Pb", "4h", 0, 0.1667, 0.5], ["Sn", "2d", 0, 0.5, 0.5], ["Br", "4i", 0.2151, 0, 0.632], ["Br", "4i", 0.378, 0, 0.1333], ["Br", "8j", 0.2084, 0.3356, 0.632], ["Br", "8j", 0.1221, 0.1666, 0.8659]], "relaxed_in": "r²SCAN+rVV10", "starting_structure": "a calculated one from the Alexandria database"}, "ground_state": {"method": "r²SCAN+rVV10", "program": "our DFT code", "energy_above_hull_meV_per_atom": 42, "magnetic_order": "none"}, "notes_on_the_results": {"notes": ["Part of Pb 6p lies far down, among the s bands, which pull its lower mark down to −14.4 eV, and can pull its centre too, which comes out at −4.11 eV, so neither is given as a value.", "Part of Sn 5p lies far down, among the s bands, which pull its lower mark down to −13.9 eV, and can pull its centre too, which comes out at −4.03 eV, so neither is given as a value."]}, "run_times": {"this_property": ["Our DFT code, r²SCAN+rVV10 single point with density of states (18 atoms, 48 k-points, 405-point k-mesh for the density of states): 35 s on 16 vCPUs (AMD EPYC)."]}}